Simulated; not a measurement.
{"material": "amorphous Si₆₀Y₂₉Al₁₁ oxide", "family": "silicate glasses and oxynitrides", "design": {"base": "Si", "second": "Al", "second_percent": 11, "third": "Y", "third_percent": 29, "fourth": null, "fourth_percent": 0, "nitrogen": 0}, "nominal_atomic_percent": {"Al": 3.93, "O": 64.29, "Si": 21.43, "Y": 10.36}, "method": "One cell of this glass, which learned potentials quenched from the melt and DFT then relaxed. One cell's values scatter about the glass's. Springs kept the hot anions from pairing. So fast a quench leaves more disorder than a real glass has, and the composition may really crystallise or unmix. VASP then calculated the cells in r²SCAN+rVV10 at one k-point, without spin. A cell counts as relaxed if no force is over 0.15 eV/Å. A learned potential proposes how the ions follow a strain or a field, and directions in which it slides are pinned. That can leave one cell's modulus a fifth too high. The moduli are Voigt's averages, an upper bound. Neighbours are counted within 1.32 times the cation's usual distance to its three nearest anions, and their means are over the cations. The mean bond length averages each kind of bond's median. The formation energy is from the elements' crystals and molecules, whose runs had their own cutoff and k-meshes, with no correction. The electrons' responses are plain r²SCAN's. The spectrum is of independent electrons on a finer mesh, with the empty bands raised by HSE06's shift. Tauc's line is fitted where α is 30,000 to 200,000 per cm, and no gap is given where it ends well below the cells' lowest transitions. The index is at 633 nm, from ε∞ in a finite field, with that spectrum's dispersion.", "check_against_measurements": {"summary": "Against measurements on dense films and bulk glasses of oxides and oxynitrides, this method's mean error, and its root-mean-square error in a change, were: density 1% low and 5% (45 cases); Young's modulus 18% low and 21% (29 cases); index 1% high and 3% (34 cases); dielectric constant κ 3% low and 37% (76 cases); Tauc gap 13% low and 23% (31 cases, and 1 with no value). Over amorphous materials of all sorts, they were 1% high and 2% for 50 bond lengths, and 1% high and 13% for 53 coordination numbers. No formation energy or thermal conductivity was compared.", "properties": {"density": {"bar": "met", "least_change_taken_as_resolved": "12%"}, "Young's modulus": {"bar": "missed, with an error in a change of 21% (23% among films), against a bar of 11% and 64% for predicting no change", "least_change_taken_as_resolved": "26%"}, "refractive index": {"bar": "missed, with an error in a change of 4.1% among films, against a bar of 3.5% and 19% for predicting no change", "least_change_taken_as_resolved": "7%"}, "dielectric constant κ": {"bar": "missed, with an error in a change of 37% (45% among films), against a bar of 15% and 90% for predicting no change", "least_change_taken_as_resolved": "57%"}, "Tauc gap": {"bar": "missed, with an error in a change of 23%, against a bar of 9% and 39% for predicting no change", "least_change_taken_as_resolved": "26%"}, "mean bond length": {"bar": "missed, with an error in a change of 2.7% among films, against a bar of 2% and 22% for predicting no change", "least_change_taken_as_resolved": "4%"}, "mean coordination number": {"bar": "missed, with an error in a change of 13% (15% among films), against a bar of 10% and 69% for predicting no change", "least_change_taken_as_resolved": "17%"}}}, "atoms_in_the_cell": {"Al": 4, "O": 63, "Si": 21, "Y": 10}, "density_g_per_cm3": 3.326, "youngs_modulus_gpa": 83.067, "mean_coordination": 4.771, "mean_bond_length_angstrom": 1.923, "formation_energy_ev_per_atom": -3.245, "static_dielectric_constant": 8.875, "refractive_index": 1.66, "tauc_gap_ev": 6.422, "bulk_modulus_gpa": 59.053, "shear_modulus_gpa": 32.818, "electronic_dielectric_constant": 2.712, "hse06_gap_between_levels_at_gamma_ev": 5.735, "failures": [], "structure_from_the_learned_potential": {"cubic_cell_side_angstrom": 10.941, "positions_angstrom": {"Al": [[0.462, 2.928, 0.807], [0.655, 9.985, 5.226], [7.86, 1.244, 10.498], [8.799, 3.927, 10.251]], "O": [[3.92, 8.267, 7.771], [7.285, 3.003, 10.585], [2.78, 0.143, 2.472], [9.872, 10.048, 1.61], [4.37, 3.94, 8.577], [9.766, 10.259, 5.901], [7.784, 1.105, 6.046], [6.922, 2.451, 3.739], [6.124, 9.39, 9.393], [7.899, 5.863, 6.708], [9.226, 4.578, 8.668], [0.255, 10.79, 9.565], [1.446, 9.15, 1.004], [6.034, 0.582, 0.042], [7.8, 8.089, 10.875], [4.215, 9.654, 0.429], [0.362, 8.324, 5.87], [4.384, 4.259, 0.516], [9.427, 2.056, 9.922], [0.638, 1.054, 5.275], [0.573, 9.678, 3.494], [3.301, 2.06, 4.508], [8.157, 1.09, 1.4], [6.485, 6.509, 9.12], [9.249, 0.729, 3.735], [3.365, 8.439, 3.216], [10.835, 1.526, 1.771], [2.015, 3.274, 1.651], [3.621, 4.046, 6.1], [1.248, 10.485, 7.099], [6.691, 1.408, 8.487], [8.646, 4.485, 3.511], [8.336, 8.606, 8.288], [3.537, 1.867, 0.053], [0.163, 3.612, 3.736], [5.7, 9.932, 6.45], [6.474, 4.657, 2.194], [10.592, 6.214, 7.003], [5.725, 7.922, 4.97], [10.359, 6.048, 4.46], [10.64, 7.535, 1.971], [3.264, 7.015, 10.088], [8.151, 5.557, 0.103], [1.03, 2.118, 10.309], [5.273, 5.766, 6.811], [4.986, 10.346, 3.822], [2.649, 10.114, 5.063], [10.207, 4.153, 0.549], [6.331, 4.901, 4.709], [1.372, 8.106, 8.624], [9.602, 4.025, 6.018], [4.052, 5.941, 2.466], [4.597, 2.505, 2.315], [1.917, 6.343, 5.172], [2.779, 5.958, 7.747], [6.835, 3.461, 6.869], [8.437, 10.59, 10.017], [5.067, 1.658, 6.441], [0.057, 1.854, 7.82], [5.754, 6.599, 0.696], [2.609, 1.714, 7.022], [7.435, 10.032, 4.421], [3.988, 0.049, 9.232]], "Si": [[1.073, 1.143, 6.81], [3.691, 2.427, 5.964], [7.052, 3.995, 3.545], [0.434, 6.745, 5.604], [2.786, 7.369, 8.612], [7.038, 6.656, 10.583], [10.82, 1.414, 9.39], [5.114, 10.373, 10.24], [6.655, 1.823, 6.95], [3.563, 2.971, 1.211], [0.175, 9.069, 2.051], [9.513, 0.597, 2.128], [6.627, 4.931, 6.302], [10.011, 4.428, 4.505], [3.302, 10.025, 3.575], [5.967, 9.52, 4.911], [9.367, 5.152, 7.21], [5.175, 5.309, 1.497], [8.608, 0.072, 5.089], [7.775, 9.214, 9.681], [3.934, 4.915, 7.452]], "Y": [[10.595, 9.124, 7.965], [3.27, 7.795, 1.061], [5.288, 2.563, 9.798], [3.891, 6.683, 4.506], [2.2, 0.058, 0.007], [3.638, 10.369, 7.125], [1.486, 1.856, 3.477], [6.055, 1.011, 2.442], [9.544, 5.806, 1.807], [6.189, 7.865, 7.504]]}}, "structure_relaxed_by_dft": {"cubic_cell_side_angstrom": 10.901, "positions_angstrom": {"Al": [[0.439, 2.944, 0.805], [0.679, 9.968, 5.195], [7.798, 1.257, 10.419], [8.747, 3.943, 10.245]], "O": [[3.913, 8.235, 7.746], [7.22, 3.026, 10.54], [2.872, 0.136, 2.437], [9.802, 10.011, 1.594], [4.254, 3.88, 8.516], [9.763, 10.247, 5.9], [7.759, 1.104, 6.014], [6.844, 2.382, 3.718], [6.107, 9.368, 9.327], [7.871, 5.848, 6.693], [9.204, 4.591, 8.668], [0.255, 10.783, 9.519], [1.434, 9.14, 0.981], [5.994, 0.578, 0.024], [7.758, 8.094, 10.844], [4.193, 9.579, 0.407], [0.374, 8.299, 5.804], [4.383, 4.277, 0.456], [9.378, 2.087, 9.901], [0.658, 1.064, 5.242], [0.598, 9.725, 3.452], [3.337, 1.943, 4.522], [8.09, 1.109, 1.378], [6.439, 6.478, 9.103], [9.221, 0.742, 3.714], [3.367, 8.365, 3.205], [10.796, 1.52, 1.745], [1.983, 3.324, 1.631], [3.621, 4.036, 6.02], [1.264, 10.463, 7.067], [6.737, 1.374, 8.502], [8.626, 4.38, 3.515], [8.314, 8.555, 8.249], [3.534, 1.87, 0.09], [0.209, 3.556, 3.772], [5.685, 9.898, 6.417], [6.481, 4.638, 2.192], [10.557, 6.206, 6.967], [5.72, 7.852, 4.968], [10.289, 5.999, 4.429], [10.634, 7.512, 2.001], [3.245, 6.953, 10.044], [8.121, 5.563, 0.121], [1.023, 2.158, 10.258], [5.249, 5.728, 6.803], [5.013, 10.262, 3.789], [2.661, 10.059, 5.036], [10.132, 4.16, 0.594], [6.316, 4.833, 4.713], [1.366, 8.098, 8.594], [9.571, 3.995, 6.028], [4.022, 5.866, 2.461], [4.528, 2.64, 2.354], [1.897, 6.288, 5.115], [2.739, 5.949, 7.676], [6.825, 3.444, 6.913], [8.427, 10.572, 9.956], [5.06, 1.655, 6.504], [0.024, 1.87, 7.776], [5.737, 6.601, 0.732], [2.591, 1.749, 7.024], [7.471, 9.921, 4.441], [3.963, 0.065, 9.193]], "Si": [[1.066, 1.164, 6.785], [3.697, 2.408, 5.961], [7.027, 3.927, 3.538], [0.424, 6.717, 5.555], [2.771, 7.341, 8.573], [7.004, 6.654, 10.563], [10.766, 1.447, 9.352], [5.085, 10.317, 10.19], [6.664, 1.801, 6.964], [3.527, 3.034, 1.192], [0.17, 9.064, 2.036], [9.448, 0.613, 2.101], [6.606, 4.897, 6.305], [9.988, 4.363, 4.507], [3.328, 9.954, 3.553], [5.982, 9.45, 4.889], [9.339, 5.14, 7.201], [5.171, 5.278, 1.496], [8.598, 0.07, 5.064], [7.756, 9.198, 9.633], [3.887, 4.892, 7.399]], "Y": [[10.548, 9.103, 7.923], [3.226, 7.729, 1.061], [5.247, 2.56, 9.736], [3.888, 6.586, 4.498], [2.19, 0.069, 10.883], [3.625, 10.328, 7.098], [1.529, 1.816, 3.439], [5.9, 1.037, 2.379], [9.482, 5.816, 1.857], [6.178, 7.828, 7.47]]}}, "run_times": ["melt and quench on the learned potential PET-MAD-S 1.6 (with VASP's single points, to correct its pressure), 6 runs (98 to 101 atoms): 3,099 to 5,211 s each on 4 vCPUs (AMD EPYC).", "r²SCAN+rVV10 relaxation in VASP, 6 runs (98 to 101 atoms): 195 to 1,342 s each on 16 vCPUs (AMD EPYC, Intel Xeon).", "r²SCAN response to a field in VASP, 4 runs (98 atoms): 583 to 1,963 s each on 16 vCPUs (AMD EPYC).", "r²SCAN+rVV10 force constants in VASP, 4 runs (98 atoms): 393 to 601 s each on 16 vCPUs (AMD EPYC, Intel Xeon).", "r²SCAN+rVV10 elastic constants in VASP, 5 runs (98 to 101 atoms): 497 to 1,407 s each on 16 vCPUs (AMD EPYC, Intel Xeon).", "HSE06 levels in VASP, 4 runs (98 atoms): 115 to 261 s each on 16 vCPUs (AMD EPYC, Intel Xeon).", "r²SCAN optical spectrum in VASP, 4 runs (98 atoms): 328 to 771 s each on 16 vCPUs (AMD EPYC, Intel Xeon).", "r²SCAN+rVV10 elastic constants in VASP, with no result: 593 s on 16 vCPUs (AMD EPYC)."]}